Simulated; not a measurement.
{"formula": "MnIn2Se2S2", "space_group": "R3m", "property": "magnetocrystalline anisotropy and orbital moments", "method": {"name": "r²SCAN with spin–orbit coupling, in the projected form, by second variation, summed by tetrahedra", "program": "dft", "known_error": "On 20 ferromagnetic metals in our tests, given their measured structures and orders, it had the measured easy direction for 16 and the anisotropy constant within a factor of two for 10, but another order can reverse its sign. r²SCAN has no unique form for spins that can tilt. On 60 random magnets with small cells, in the DFT code but with smearing, older PAW data and coarser k-meshes, the spin–orbit part in its multicollinear form, which we trust less, differed from the projected form's by a median of 21%, and had the other sign for 6. In the projected form, second variation came within 10% of self-consistent runs for 56 of the 58 of those that had both."}, "notes": ["These values belong to the calculated collinear order, which may well not be the real one, and another order would have others.", "The anisotropy is for 0 K, and includes the dipolar energy. We haven't tested the orbital moments against measurements.", "An element's sites are numbered as they come in the structure.", "The remaining notes are on the crystal's structure and ground state.", "r²SCAN+rVV10 can give a metal moments that are too large, or that the real one lacks, and can choose the wrong order."], "caution": "The crystal's structure or ground state is in some doubt; see the notes after the results.", "structure": {"cell": {"a": 3.981, "c": 37.87}, "sites": [["Mn", "3a", 0, 0, 0], ["In", "3a", 0, 0, 0.2354], ["In", "3a", 0, 0, 0.4651], ["Se", "3a", 0, 0, 0.1], ["Se", "3a", 0, 0, 0.3566], ["S", "3a", 0, 0, 0.5301], ["S", "3a", 0, 0, 0.9349]], "relaxed_in": "r²SCAN+rVV10", "starting_structure": "a calculated one from the Alexandria database"}, "values": {"anisotropy_constant_MJ_per_m3": 0.043, "anisotropy_energy_meV_per_magnetic_atom": 0.047, "easy_axis": "[4 2 −1]", "hard_axis": "[1 0.50 0.03]", "direction_is_clear_of_the_k_point_error": true, "orbital_moments_μB": {"spins along [4 2 −1]": {"Mn": 0.016, "Se2": -0.003}, "spins along b": {"Mn": 0.012, "Se2": -0.001}}}, "ground_state": {"method": "r²SCAN+rVV10", "program": "dft", "energy_above_hull_meV_per_atom": 91, "magnetic_order": "antiferromagnetic"}, "notes_on_the_results": {"notes": ["In the calculated order, spins are opposed in 2/3 of the Mn–Mn pairs at 3.98 Å. The real crystal's pattern can be another.", "Spin–orbit coupling is added to the collinear state by second variation. In r²SCAN the spin moments within atomic spheres are Mn ±4.10 μB.", "The easiest direction is [4 2 −1]. Spins along b cost 0.047 meV per magnetic atom more, and along [1 0.50 0.03], the hardest, 0.152. The barrier between the first two is K = 0.043 MJ/m³, to within about 0.007 from the k-points and how they are summed. The order has less symmetry than the crystal, and this is for the domain whose spins are reversed by the shortest step along [110] and kept by that along b.", "In meV per magnetic atom, the energy along b less that along [4 2 −1] is made of +0.087 from spin–orbit coupling in second variation with smearing, −0.016 from removing the smearing and −0.024 from the dipolar fields between the atoms (without a sample's shape). Half the change in each element's spin–orbit energy is Mn +0.008, In +0.013, Se +0.059, S +0.004. That splits what two elements cause together equally between them, and would add up to the first part if second order were exact.", "Orbital moments are means over a site's atoms, projected on orthogonalised (Löwdin) atomic orbitals, in second variation, and positive where parallel to the atom's spin.", "The dipolar part is summed over the spin density of the run without spin–orbit coupling. It leaves out each atom's field on itself, taking an atom to be all the points that lie nearest to it.", "In its projected form, r²SCAN sees the spin density only along the direction that is being tested, so a tilt of the spins away from that direction has no exchange field.", "The finest k-mesh has 960 points. The directions' energies are summed on it by tetrahedra, which have no smearing but converge more slowly with the k-mesh. The density, the spin and orbital moments and the elements' shares have a Gaussian smearing of 0.1 eV. The PAW data and the cutoff, of 528 eV, are the defaults of the DFT code.", "The remaining notes are on the crystal's structure and ground state.", "Another structure of this formula, one from the Materials Project in space group R3m too but with its atoms arranged differently, lies 11 meV per atom below the crystal.", "A non-collinear magnetic order, of which none was calculated, is likely to be lower.", "In its magnetic order, a distortion strains the crystal by up to 0.6% and shifts atoms by up to 0.04 Å, which is averaged out in the structure that is given.", "The ground state's bands, in r²SCAN+rVV10, touch or overlap only slightly, and that functional can close a real gap."]}, "run_times": {"this_property": ["r²SCAN single point (14 atoms, 120 k-points, spin-polarised): 57 s on 8 vCPUs (Intel Xeon).", "NumPy and SciPy, dipolar sum over the spin density: 9 s on 8 vCPUs (Intel Xeon).", "r²SCAN single point with force-theorem magnetic anisotropy, continued from the converged state (14 atoms, 120 k-points, 960-point k-mesh for the non-self-consistent bands, spin-polarised): 15 min on 8 vCPUs (Intel Xeon).", "Together these used 2.2 vCPU-hours."]}}